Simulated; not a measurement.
{"formula": "Mg3MoN4", "space_group": "Pmn2_1", "property": "point defect", "of": {"defect": "interstitial N"}, "method": {"name": "r²SCAN supercell at one k-point, searched from several starting structures in PBEsol, relaxed in VASP, given its energies by single points in our DFT code, corrected for its size, and set against HSE06's band edges", "program": "VASP 6.6.1 for the supercells' structures, with our DFT code for their energies, our DFT code for the band edges and the permittivity, and pydefect 0.10.1 for the correction", "known_error": "This sort of defect wasn't checked systematically, but donors' levels deeper than 0.1 eV were 0.4 eV from measured ones on average, and anion vacancies' 0.6 eV; formation energies were 0.5 eV off for Schottky and Frenkel pairs, nearly all in halides, and a like calculation of neutral oxygen vacancies was 0.8 eV off. All those tests but the oxygen vacancies' had VASP's energies for the supercells, and not our DFT code's. The cells weren't relaxed again in our DFT code, which would usually change the energies only slightly. A capture's relaxation and emission peak are more sensitive to that."}, "notes": ["Charges from +3 to −3 were calculated, in a supercell of 64 atoms whose images lie 10.3 Å apart. There, at one mean-value k-point, away from Γ, VASP relaxed 24 defect structures with PBEsol, and then, with r²SCAN, the best at each charge that the defect held. A relaxation stops, often at its first step in the second functional, once it is predicted to gain under 4 meV more in the first or 8 meV in the second, and that gain is counted. One that runs out of steps may have up to 50 meV left. The size correction (after Kumagai and Oba) uses a static permittivity of 8.6 to 10.8 by axis.", "The remaining notes are on the crystal's structure and ground state.", "The gap in r²SCAN is typically 20 to 30% too narrow, by our tests."], "caution": "The crystal's structure or ground state is in some doubt; see the notes after the results.", "values": {"host_band_gap_eV": 4.25, "stable_charges": [3, 2, 1, 0, -1, -3], "further_charges_may_be_stable": true, "transition_levels": [{"charges": "+3/+2", "above_valence_band_eV": 0.3, "below_conduction_band_eV": 3.95}, {"charges": "+2/+1", "above_valence_band_eV": 0.66, "below_conduction_band_eV": 3.6}, {"charges": "+1/0", "above_valence_band_eV": 1.5, "below_conduction_band_eV": 2.76}, {"charges": "0/-1", "above_valence_band_eV": 2.92, "below_conduction_band_eV": 1.33}, {"charges": "-1/-3", "above_valence_band_eV": 4.23, "below_conduction_band_eV": 0.02}], "formation_energy_with_fermi_level_at_valence_band_top_eV": {"+3": 1.2, "+2": 1.5, "+1": 2.15, "0": 3.65, "-1": 6.58, "-2": 11.3, "-3": 15.04}, "formation_energy_with_fermi_level_in_mid_gap_eV": 3.65, "growth_for_these_energies": {"chemical_potentials_from_elements_at_0_K_eV": {"N": -1.0}, "in_equilibrium_with": ["solid Mg₃N₂ from the Materials Project", "solid MgMoN₂ from the Materials Project"]}, "unpaired_electrons": {"+3": 0, "+2": 1, "+1": 0, "0": 1, "-1": 0, "-3": 0}}, "structure": {"cell": {"a": 6.726, "b": 5.816, "c": 5.229}, "sites": [["Mg", "2a", 0, 0.1612, 0], ["Mg", "4b", 0.2476, 0.3309, 0.4993], ["Mo", "2a", 0, 0.8293, 0.4906], ["N", "2a", 0, 0.1351, 0.5969], ["N", "2a", 0, 0.8266, 0.1381], ["N", "4b", 0.2305, 0.6774, 0.5976]], "relaxed_in": "r²SCAN", "starting_structure": "a calculated one from the Materials Project"}, "ground_state": {"method": "r²SCAN", "program": "our DFT code", "energy_above_hull_meV_per_atom": 0, "magnetic_order": "none"}, "notes_on_the_results": {"notes": ["Aligned by the mean electrostatic potential, HSE06's valence-band top lies 0.54 eV below r²SCAN's, and its conduction-band bottom 0.25 eV above r²SCAN's, whose gap is 3.46 eV with the supercell's settings. Unless it is said below, a deep level stays put while those edges move, so its depth changes by that edge's shift.", "The formation energies and levels are from single points in our DFT code with r²SCAN, at the same k-point, on the structures that VASP relaxed: the perfect cell's and the defect's at charges of +3, +2, +1, 0, −1, −2 and −3, and also as the trapped hole distorts it. The elements' energies are our DFT code's too, as the chemical potentials are. The structures, the spins, the orbitals that decide which states count and the relaxation that follows a capture are VASP's. So are r²SCAN's own gap and band edges above, and the energy by which the perfect crystal traps a carrier, which therefore compares only roughly with the energies here.", "The level (−1/−3) takes more than one electron at once (negative U), and there the charge −2 lies 0.49 eV higher.", "At a charge of −3, it has 5 Mg at 2.08 to 2.18 Å, 1 Mo at 2.12 Å and 3 N at 2.45 to 2.50 Å. At a charge of −1, it has 1 N at 1.49 Å. At a charge of 0, with one unpaired electron and 79% of the atoms' spin on two N, it has 1 N at 1.38 Å, and one N atom has moved 0.8 Å away from it. At a charge of +1, it has 1 N at 1.25 Å, and one N atom has moved 0.7 Å away from it. At a charge of +2, with one unpaired electron and 67% of the atoms' spin on two N, it has 1 N at 1.20 Å.", "By these energies the crystal can't form from N₂ at 1000 K and 1 bar (−1.03 eV for N), so the growth that needs the least of that gas is taken, whether or not it is the best. From its element at 0 K, whatever else that would form, it costs 1.00 eV less.", "That near the valence-band top, and at so high a charge, (+3/+2) may not lie in the gap at all, given the error of the correction for the cell's size. That near the conduction-band bottom, and at so high a charge, (−1/−3) may not lie in the gap at all, given the error of the correction for the cell's size. The search stops at a charge of +3, though the defect has more electrons to lose. So a level may be missing, and the formation energy too high where the Fermi level is low.", "The size correction reaches 2.0 eV, so the energy at a charge of +3 and −3 is less sure. The level (+3/+2) lies inside r²SCAN's own valence band, and would leave the gap if it moved with that edge to HSE06's. The level (−1/−3) lies inside r²SCAN's own conduction band, and would leave the gap if it moved with that edge to HSE06's. By this method, the last electron at a charge of −3 is bound hardly more deeply, if at all, than one that traps itself in the perfect crystal, which gains 0.30 eV with its self-interaction avoided. So it may belong or pass to the host, and that charge may not be stable. Its structure at a charge of +3 isn't described here, and may differ by bonds that are broken or made. Each charge's spin was chosen at a k-point that splits degenerate levels, and in PBEsol unless another came close there, so a higher one may be the true one. Only its likeliest places were calculated, so a lower one may have been missed. Only the nearest neighbours are listed, so longer bonds may be left out. HSE06 often makes so wide a gap too narrow, by a few tenths of an eV or, in the widest, by over 2 eV, so levels may lie further from one edge or both than is given, and one just inside the true gap may be missed. The edges' error also passes into the formation energies of charged states, and of those with a shallow or localised carrier.", "At some charges this defect may be lower with a carrier that traps itself beside it, since such a trap wasn't sought at every charge. So the values that this is likeliest to change aren't given, and the others are for the structures that were found.", "The remaining notes are on the crystal's structure and ground state.", "Learned potentials relaxed some other structures of this formula and put them higher, and DFT didn't calculate them, so one may still be lower."]}, "run_times": {"this_property": ["Our DFT code, r²SCAN single point, 10 runs: from 7 s (16 atoms, 48 k-points) to 96 s (65 atoms, 1 k-point, spin-polarised, charged cell) on 4 vCPUs, summing to 8.1 min.", "Our DFT code, HSE06 single point with band energies (16 atoms, 36 k-points, bands at 6 k-points): 66 s on 16 vCPUs (AMD EPYC).", "Our DFT code, r²SCAN single point with band energies, 2 runs (16 atoms, 108 k-points): 15 s (bands at 4 k-points) and 22 s (bands at 14 k-points) on 4 vCPUs.", "Our DFT code, r²SCAN DFPT Γ-point phonons, permittivity and Born charges with their ground state (16 atoms, 48 k-points, further k-points of its own for the field's response): 91 s on 4 vCPUs (Intel Xeon 6975P-C).", "pydefect, finite-size charge corrections, 38 runs: 2 to 3 s each on 4 vCPUs (AMD EPYC), summing to 78 s.", "Its runs, timed or not, include those on the perfect crystal, and any on an element, but not those behind its hull of competing phases."]}}